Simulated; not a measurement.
{"formula": "YB4", "space_group": "P4/mbm", "property": "relaxed structure and ground state", "method": {"name": "LAK", "program": "VASP 6.6.1", "in_general": "The crystal is relaxed with density functional theory in VASP, a plane-wave PAW code, using LAK, a meta-GGA functional, with spin. DFT starts from a learned potential's guess (PET-MAD or PET-OMat) where that lies near the starting structure, and from the starting structure too where the guess goes far. A few collinear magnetic orders are tried wherever a moment survives, and the relaxation keeps the starting symmetry unless such an order lowers it. All this is at 0 K, for perfectly ordered crystals, without zero-point energy, spin–orbit coupling, a Hubbard U or long-range dispersion forces. VASP gives the energies, forces and stresses, and our own optimiser moves the atoms and the cell, with the stress corrected for the finite cutoff."}, "structure": {"cell": {"a": 7.123, "c": 4.035}, "sites": [["Y", "4g", 0.1819, 0.6819, 0], ["B", "4e", 0, 0, 0.203], ["B", "4h", 0.4126, 0.9126, 0.5], ["B", "8j", 0.0386, 0.1754, 0.5]], "relaxed_in": "LAK", "starting_structure": "a calculated one from the Materials Project", "before_relaxation": {"space_group": "P4/mbm", "cell": {"a": 7.104, "c": 4.019}, "sites": [["Y", "4g", 0.1823, 0.6823, 0], ["B", "4e", 0, 0, 0.203], ["B", "4h", 0.4128, 0.9128, 0.5], ["B", "8j", 0.0383, 0.1758, 0.5]]}}, "values": {"volume_Å3_per_atom": 10.24, "density_g_per_cm3": 4.29, "formation_energy_eV_per_atom": -0.609, "band_gap_eV": 0.0, "magnetic_order": "none"}, "notes_on_the_results": {"notes": ["Relaxed YB₄: space group P4/mbm, 20 atoms in the primitive cell, 10.24 Å³ per atom, 4.29 g/cm³", "Neighbours: Y has 18 B at 2.74 to 3.08 Å and 5 Y (1 at 3.66 and 4 at 3.69 Å). B1 has 5 B (1 at 1.64 and 4 at 1.75 Å) and 4 Y at 2.74 Å. B2 has 3 B (2 at 1.73 and 1 at 1.76 Å) and 6 Y (4 at 2.86 and 2 at 3.08 Å). B3 has 5 B (1 at 1.73, 2 at 1.75 and 2 at 1.81 Å) and 4 Y (2 at 2.75 and 2 at 2.83 Å).", "Formation energy: −0.609 eV per atom, from hcp Y (space group P6_3/mmc, ferromagnetic in LAK, unlike the real metal) and α-rhombohedral B (space group R-3m).", "Magnetism: no moments survive from a start with parallel spins.", "Band gap (LAK): none, so it is a metal. Its electrons could fill whole bands, but these overlap the next by at least 0.76 eV. The density of states at the Fermi level, averaged over about 0.1 eV, is 0.09 per eV per atom."]}, "run_times": {"this_calculation": ["VASP, LAK single point, 2 runs (20 atoms): 2.8 min (24 k-points, spin-polarised, light settings) and 4.7 min (216 k-points) on 4 vCPUs (AMD EPYC).", "The learned potential PET-OMat, finite-difference Hessian to precondition DFT's relaxation (20 atoms): 9 s on 4 vCPUs (Intel Xeon).", "VASP, LAK relaxation (20 atoms, 90 k-points, 3 steps): 5.8 min on 16 vCPUs (Intel Xeon).", "VASP, LAK single point with band energies (20 atoms, 216 k-points, bands at 77 k-points): 3.6 min on 16 vCPUs (AMD EPYC).", "Together these used 3.0 vCPU-hours."]}}